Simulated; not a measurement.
{"material": "amorphous Ge₃₁Si₉Te₄₃S₁₇", "nominal_atomic_percent": {"Ge": 31.0, "S": 17.0, "Si": 9.0, "Te": 43.0}, "how_its_cells_were_made": "A learned potential (a NEP) cooled 6 melts of about 100 atoms (starting temperature 1200 K) at 0.7 K/ps, under 0.3 GPa, and another, PET-MAD, annealed them. VASP, in r²SCAN+rVV10 without spin, then relaxed each glass's atoms and volume at 0 K. The melts were cooled under a load, which was chosen to bring six trial glasses near their measured densities. So fast a quench leaves more disorder than a real glass has, and the composition may really crystallise or unmix.", "cell": "Number 2 of 6. One cell's values scatter about the glass's.", "atoms_in_the_cell": {"Ge": 31, "S": 17, "Si": 9, "Te": 43}, "structure": {"method": "A learned potential's quench, last relaxed in r²SCAN+rVV10 by our DFT code.", "cubic_cell_side_angstrom": 14.701, "positions_angstrom": {"Ge": [[4.39, 1.74, 6.28], [10.13, 7.09, 8.89], [9.46, 14.15, 8.98], [6.76, 2.26, 6.87], [10.91, 2.76, 14.52], [14.49, 12.32, 0.3], [12.18, 3.97, 10.38], [1.57, 7.64, 1.02], [2.96, 5.66, 11.01], [4.52, 8.1, 13.12], [9.18, 12.93, 0.04], [6.16, 14.54, 14.17], [3.67, 5.99, 4.8], [11.94, 9.83, 11.24], [6.48, 9.56, 12.82], [8.49, 8.35, 11.94], [13.66, 10.0, 14.44], [9.6, 6.01, 12.59], [14.39, 8.04, 9.48], [7.43, 13.33, 5.6], [0.21, 11.22, 4.99], [12.97, 2.45, 6.79], [2.91, 9.09, 6.71], [6.84, 4.96, 11.55], [4.99, 12.28, 13.98], [2.98, 2.57, 13.79], [2.52, 9.19, 14.07], [2.67, 5.0, 13.38], [14.69, 0.84, 12.12], [8.54, 3.5, 10.33], [4.92, 12.97, 5.31]], "S": [[10.92, 5.97, 14.51], [7.61, 8.52, 4.23], [11.3, 1.36, 2.91], [7.88, 7.14, 0.97], [12.55, 10.81, 8.14], [10.07, 9.11, 6.33], [14.34, 0.53, 1.26], [11.02, 0.32, 14.41], [2.18, 2.5, 1.21], [10.37, 9.2, 2.65], [3.91, 7.69, 10.98], [13.74, 3.87, 2.25], [9.87, 5.83, 3.19], [11.97, 3.73, 5.14], [0.96, 5.74, 14.65], [12.7, 10.59, 4.68], [0.12, 13.31, 8.37]], "Si": [[12.92, 2.5, 3.72], [9.32, 5.5, 1.13], [9.33, 9.8, 4.42], [12.14, 9.6, 6.43], [0.07, 2.58, 0.9], [12.94, 14.22, 8.94], [12.22, 0.13, 1.43], [14.54, 11.35, 7.48], [8.9, 7.66, 2.76]], "Te": [[11.16, 10.0, 13.74], [8.46, 3.2, 0.89], [3.36, 8.0, 3.02], [11.31, 0.03, 7.04], [0.95, 8.49, 5.01], [7.37, 4.76, 6.36], [6.94, 10.85, 0.38], [0.51, 9.18, 12.43], [4.65, 3.86, 10.21], [4.37, 7.02, 7.14], [5.53, 2.36, 13.97], [10.2, 4.24, 8.4], [9.14, 12.24, 3.95], [4.54, 1.59, 3.69], [4.84, 5.89, 14.49], [8.04, 14.02, 12.49], [1.68, 10.02, 8.83], [2.76, 3.53, 7.26], [14.56, 1.15, 5.02], [7.36, 1.3, 9.29], [13.9, 8.32, 1.77], [14.12, 3.17, 13.22], [5.88, 4.74, 4.04], [13.46, 7.45, 6.86], [9.49, 10.06, 10.22], [14.07, 1.69, 9.7], [2.9, 11.38, 0.72], [1.63, 4.35, 4.92], [0.9, 5.63, 9.45], [12.39, 12.43, 1.99], [7.39, 14.25, 1.67], [2.54, 0.53, 12.32], [10.46, 2.34, 11.74], [3.93, 14.17, 7.41], [7.84, 12.33, 7.95], [3.41, 13.78, 3.37], [11.54, 13.26, 10.85], [8.33, 1.05, 5.21], [7.48, 6.99, 9.85], [14.02, 13.02, 12.37], [5.02, 11.31, 11.54], [4.95, 10.41, 5.75], [11.69, 6.86, 11.12]]}}, "density": {"method": "The volume that VASP's r²SCAN+rVV10 gave after the learned potential's quench.", "known_error": "It was about 4% under the measured density in 32 chalcogenide glasses and films.", "g_per_cm3": 4.46}, "thermal_conductivity": {"method": "Calculated by the harmonic theory of Allen and Feldman, in r²SCAN+rVV10 without spin, by our plane-wave PAW DFT code. That relaxed the cell's atoms again at its volume, to 0.003 eV/Å, and found its force constants by perturbation theory, at 300 eV and Γ. They were interpolated to 4×4×4 wavevectors, with the long-ranged forces of the Born charges. A mode's diffusivity sums its couplings to the others by the heat flux, and we gave that sum's delta function a Gaussian's standard deviation of 0.41 meV, which is four spacings of the lower half of the modes. The modes have Bose–Einstein statistics, and the structure is frozen at every temperature. Anharmonicity, the long free paths of sound waves, any electrons' heat and a film's interfaces are left out.", "known_error": "It usually reads low, and it failed its check on changes. For about 35 chalcogenide glasses and films at room temperature, it gave a median of about 0.75 of the measured value, and 0.6 to 1.15 for eight in ten. Most bulk selenides read about 0.7, as did Ge₂Sb₂Te₅, the best-measured film, while one laboratory's films and two Te-rich glasses mostly read high. It followed the changes among bulk Ge–Ga–Se glasses, but among like tellurides it did worse than assuming none. Other temperatures are unchecked, and many such glasses soften or crystallise below 600 K.", "at_300_k_w_per_m_k": 0.133, "along_x_y_and_z_at_300_k_w_per_m_k": [0.132, 0.15, 0.117], "by_temperature_w_per_m_k": {"100 K": 0.122, "150 K": 0.128, "200 K": 0.131, "250 K": 0.132, "300 K": 0.133, "400 K": 0.133, "500 K": 0.134, "600 K": 0.134}}, "dielectric_response": {"method": "Perturbation theory in r²SCAN+rVV10 by our DFT code, on one shifted k-point, with the ions' part from the harmonic modes at Γ. One soft mode can dominate that part in a cell.", "known_error": "These weren't checked against measurements, and defect levels in a quenched cell's gap can inflate them. In 99 chalcogenide cells the electronic constant was a median 6% above that of a method in VASP, and the static one 9%. In this cell, the program warned that the k-points may be too few for this response.", "electronic_dielectric_constant": 10.7, "static_dielectric_constant": 18.9, "mean_born_charges_e": {"Ge": 1.83, "S": -1.87, "Si": 2.62, "Te": -1.13}}, "run_times": ["r²SCAN+rVV10 relaxation, perturbation theory with a field and Allen–Feldman sums in our DFT code (100 atoms): 1,041 s on 16 vCPUs (AMD EPYC)."]}